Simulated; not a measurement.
{"formula": "Na4MnCl6F", "space_group": "I-4m2", "property": "magnetic ground state among collinear orders", "method": {"name": "r²SCAN+U+rVV10 (U = 1.7 eV on Mn)", "program": "dft", "known_error": "On oxides and halides with a U in our tests, it told rightly whether a magnet has a net moment or is an antiferromagnet in 158 of 184, missed measured ordered moments by 0.3 μB on average, and gave an order to 10 of 11 that really have none. Its competing phases and elements may have used any of our builds. Put on one zero, their energies agreed within 0.13 meV per atom in nine of ten, but about one magnetic run in fifty ended in another state."}, "notes": ["The moments are spins alone, and a site's is that within a sphere whose radius is about 0.4 of its atom's shortest bond.", "A label such as Cl1 counts that element's sites, in the structure's order.", "In our tests on five chlorides and bromides, the gap in r²SCAN with a U was up to 1.5 eV too narrow. We have tested no fluoride, whose gap may be several eV too narrow.", "With a U, an order of the d orbitals can distort a crystal far more than it really does."], "caution": "Some of these results are doubtful; see the notes after them.", "structure": {"cell": {"a": 8.695, "c": 7.705}, "sites": [["Na", "8i", 0.2964, 0, 0.5935], ["Mn", "2a", 0, 0, 0], ["Cl", "4e", 0, 0, 0.297], ["Cl", "8g", 0.2007, 0.2007, 0], ["F", "2c", 0, 0.5, 0.25]], "relaxed_in": "r²SCAN+U+rVV10 (U = 1.7 eV on Mn)", "starting_structure": "a calculated one, made by putting other elements into a structure from the Materials Project or the Crystallography Open Database and relaxing it with the learned potential PET-OMat"}, "values": {"magnetic_order": "antiferromagnetic", "kind_of_order_is_decided_in_this_method": true, "net_moment_μB_per_formula_unit": 0.0, "site_moments_μB": {"Mn": [3.78, -3.78], "Cl1": [0.06, -0.06]}, "list_of_orders": [{"order": "the ground state's order (spins opposed in half of the Mn–Mn pairs at 7.26 Å)", "energy_meV_per_magnetic_atom": -5.4}, {"order": "parallel spins", "energy_meV_per_magnetic_atom": 0}, {"order": "spins opposed in all of the Mn–Mn pairs at 7.26 Å", "energy_meV_per_magnetic_atom": 3.0}]}, "ground_state": {"method": "r²SCAN+U+rVV10", "program": "dft", "energy_above_hull_meV_per_atom": 128}, "notes_on_the_results": {"notes": ["By their coarse meshes of k-points, the list's energies can be several meV off.", "The crystal's relaxation began in space group F-43m with 12 atoms in the primitive cell, and didn't keep that symmetry.", "Spins are opposed in half of the Mn–Mn pairs at 7.26 Å and in all at 7.70 Å. The spins form alternating (0 1 −1) layers, 5.8 Å apart. In the usual cubic axes of the undistorted crystal, they are (111) layers. With its spins parallel, the net moment is 4.00 μB per formula unit, which counts the spin outside the spheres too.", "This is the lowest state found from six collinear starts. The list's distances and energies, per Mn, are from rougher runs with fewer k-points, on the structure relaxed from parallel spins. With the full k-points, and relaxed only where that promised a gain, this state lies 5.0 meV per Mn below parallel spins. Relaxing this order promised next to no gain, so its structure is the one to which the parallel start relaxed. In the list, the state at 0 is a metal.", "The electrons with a U may settle in several states, and this is the lowest that a search found in this cell. The orbitals with a U have less symmetry than the starting structure, and the atoms were free to follow."]}}